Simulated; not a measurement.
{"formula": "Cd", "space_group": "P6_3/mmc", "property": "the elastic constants, and the bulk, shear and Young's moduli", "method": {"name": "small strains, starting from the crystal as relaxed in PBE+D3", "program": "our DFT code", "run_in": "PBE+D3", "as_run": ["Our DFT code strained the relaxed crystal, in PBE+D3."], "by_quantity": ["bulk modulus: PBE+D3, Hill's mean"], "in_general": "The cell is strained slightly along each independent direction, its atoms are relaxed, and the elastic constants are read from the stresses, in the ground state's own method and magnetic order. The moduli are Hill's means for a dense polycrystal at 0 K. They say how a perfect crystal gives at first, and nothing of when it yields or breaks. Our DFT code, VASP or ABINIT gives the forces and stresses, and our own scripts fit the constants to them. Outside our DFT code they also relax the atoms, and they correct VASP's stress for its cutoff."}, "notes": ["Our DFT code strained the relaxed crystal, in PBE+D3."], "values": {"bulk_modulus_in_GPa": 54, "shear_modulus_in_GPa": 20, "Young's_modulus_in_GPa": 52}, "structure": {"cell": {"a": 2.998, "c": 5.461}, "sites": [["Cd", "2c", "1/3", "2/3", 0.25]], "relaxed_in": "PBE+D3", "starting_structure": "a measured one from the Crystallography Open Database"}, "notes_on_the_results": {"notes": ["Elastic constants in GPa (atoms relaxed under strains of about 2%, x along a and y in the plane of a and b): C₁₁ = 100, C₁₂ = 47.8, C₁₃ = 41.7, C₃₃ = 55.3, C₄₄ = 17.0.", "A polycrystal, by Hill's mean: bulk modulus 54.5 GPa, shear modulus 19.6 GPa, Young's modulus 52.4 GPa, Poisson's ratio 0.34."]}, "run_times": {"this_calculation": ["Our DFT code, PBE+D3 relaxation in a fixed cell for the elastic constants, 2 runs (2 atoms, 10,935 k-points, 1 step): 8 to 9 s each on 4 vCPUs (AMD EPYC).", "Our DFT code, PBE+D3 relaxation in a fixed cell for the elastic constants, 2 runs (2 atoms, 10,935 k-points, 4 steps): 18 to 28 s each on 16 vCPUs (AMD EPYC).", "Together these used 13 vCPU-minutes."]}}